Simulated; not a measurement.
{"formula": "PbCuOsO5", "space_group": "C2/c", "property": "orbital make-up of the electronic states", "method": {"name": "r²SCAN+U (U = 3 eV on Cu), with Löwdin's projections of the states", "program": "our DFT code", "known_error": "In our tests on eleven compounds of Cr to Ni, VASP's U, which acts on other orbitals than our DFT code's, gave the d states 1 to 9 points more of the valence edge, in one made the lowest empty state another band's, and moved the d states' centre up by up to 0.4 eV and the anion's p down by up to 0.6 in the five where those were compared, while another choice of orbitals often changes a share by 10 to 60% of itself."}, "notes": ["Our DFT code projects the states on free atoms' orbitals, made orthogonal by Löwdin's method, and our own script averages over energy, so counts and shares are approximate.", "A shell's centre is the mean energy of the middle 80% of its filled states, over all its element's atoms, and its marks are the means around their 10% and 90% points. Its count includes its share of the bonds, so a formally empty shell has one too.", "What a shell has below the lowest energy that is counted, as in the 2s bands of N, O and F, is left out, so its count can be short.", "Energies are from the Fermi level, and states are counted down to −12 eV, or −17 for Pb 6s. A shell may have gaps between its marks, so its centre is a mean and needn't be a level. Weight in a distant band can pull a mark far out, and the centre too.", "The U lowers the filled states of the shell that it acts on and raises the empty ones, so these figures depend on its size.", "Densities of states are of both spins, and are converged to about 5%, except beside narrow peaks and in dips. Those at the Fermi level are averaged over about 0.1 eV, so beside a steep edge they take in its tail.", "The rest of the states lies in shells that aren't named, such as most elements' outer s, or in no orbital, as between the atoms. Most metals' empty p shells aren't projected on, so their neighbours' counts and shares take in part of that weight.", "These states are calculated without spin–orbit coupling, which would split Os 5d and Pb 6p.", "The remaining notes are on the crystal's structure and ground state.", "r²SCAN+U can choose the wrong magnetic order, or give one to a crystal that really has none."], "caution": "The crystal's structure or ground state is in some doubt; see the notes after the results.", "structure": {"cell": {"a": 6.944, "b": 9.46, "c": 7.398, "beta": 116.64}, "sites": [["Pb", "4e", 0, 0.3163, 0.25], ["Cu", "4e", 0, 0.6929, 0.25], ["Os", "4a", 0, 0, 0], ["O", "4e", 0, 0.0607, 0.25], ["O", "8f", 0.0918, 0.1922, 0.5864], ["O", "8f", 0.2185, 0.45, 0.9022]], "relaxed_in": "r²SCAN+U (U = 3 eV on Cu)", "starting_structure": "a calculated one from the Alexandria database"}, "values": {"filled_shells": {"Pb 6s": {"electrons_per_atom": 1.8, "centre_eV": -6.69, "lower_mark_eV": -8.8, "upper_mark_eV": -2.1}, "Pb 6p": {"electrons_per_atom": 0.8, "centre_eV": -4.33, "lower_mark_eV": -7.2, "upper_mark_eV": -1.2}, "Cu 3d": {"electrons_per_atom": 9.5, "centre_eV": -2.37, "lower_mark_eV": -4.8, "upper_mark_eV": -0.9}, "Os 5d": {"electrons_per_atom": 5.0, "centre_eV": -5.62, "lower_mark_eV": -8.2, "upper_mark_eV": -1.0}, "O 2p": {"electrons_per_atom": 4.9, "centre_eV": -4.36, "lower_mark_eV": -7.6, "upper_mark_eV": -1.6}}, "states_at_the_fermi_level_per_eV_per_atom": 0.06, "mean_states_per_eV_per_atom_in_ranges_from_the_fermi_level": {"−1.5 to 0 eV": 0.51, "−0.3 to 0 eV": 0.19, "0 to 0.3 eV": 0.27, "0 to 1.5 eV": 0.42}, "shares_at_the_fermi_level_percent": {"Os 5d": 42, "O 2p": 41, "Cu 3d": 7, "Pb 6p": 5, "Pb 6s": 3, "the rest": 3}, "states_at_the_fermi_level_per_eV_per_atom_of_its_element": {"Pb 6s": 0.012, "Pb 6p": 0.023, "Cu 3d": 0.035, "Os 5d": 0.2, "O 2p": 0.039}}, "ground_state": {"method": "r²SCAN+U", "program": "our DFT code", "energy_above_hull_meV_per_atom": 49, "magnetic_order": "antiferromagnetic"}, "notes_on_the_results": {"notes": ["Within 1.5 eV of the Fermi level the density of states, per eV and atom and averaged over about 0.1 eV, is highest (0.91) at −1.10 eV. Within 1.5 eV of the Fermi level it is lowest (0.060) at the upper end of that range.", "The remaining notes are on the crystal's structure and ground state.", "The crystal comes out as a metal with its U, which suits insulators: a U favours moments, and an order of charges or orbitals that would open a gap can be missed.", "Spin–orbit coupling takes the ground state's density of states at the Fermi level from 0.06 to 0.10 per eV per atom."]}, "run_times": {"this_property": ["Our DFT code, r²SCAN+U single point with density of states (32 atoms, 144 k-points, 770-point k-mesh for the density of states, spin-polarised): 2.7 min on 16 vCPUs (AMD EPYC)."]}}